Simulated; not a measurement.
{"formula": "InAl2Sb3", "space_group": "Cc", "property": "point defect", "of": {"defect": "C on Sb's site", "site": ["Sb", "4a", 0.1311, 0.2583, 0.8701]}, "method": {"name": "r²SCAN+rVV10 supercell at one k-point, searched from several starting structures in PBEsol, corrected for its size, and set against HSE06's band edges", "program": "VASP 6.6.1, with our DFT code for the band edges and the permittivity, and pydefect 0.10.1 for the correction", "known_error": "Twenty-four acceptors' levels were 0.26 eV from measured ones on average, and mostly too deep; formation energies were 0.5 eV off for Schottky and Frenkel pairs, nearly all in halides, and a like calculation of neutral oxygen vacancies was 0.8 eV off."}, "notes": ["Only the nearest neighbours are listed, so longer bonds may be left out.", "The remaining notes are on the crystal's structure and ground state.", "The gap in r²SCAN+rVV10 is typically 20 to 30% too narrow, by our tests.", "With spin–orbit coupling a gap in r²SCAN+rVV10 is usually too narrow, so it needn't be nearer the real one than the gap without."], "caution": "Some of these results are doubtful; see the notes after them.", "values": {"host_band_gap_eV": 1.62, "stable_charges": [0, -1], "transition_levels": [{"charges": "0/-1", "above_valence_band_eV": 0.03, "below_conduction_band_eV": 1.59, "kind": "shallow acceptor"}], "formation_energy_with_fermi_level_at_valence_band_top_eV": {"0": 2.52, "-1": 2.55}, "formation_energy_with_fermi_level_in_mid_gap_eV": 1.74, "growth_for_these_energies": {"favours_the_defect": "most", "chemical_potentials_from_elements_at_0_K_eV": {"C": 0.0, "Sb": -0.08}, "in_equilibrium_with": ["elemental C", "solid AlSb from the Materials Project", "solid Al₄C₃ from the Materials Project"]}}, "structure": {"cell": {"a": 7.675, "b": 13.308, "c": 7.675, "beta": 109.31}, "sites": [["In", "4a", 0, 0.0856, 0], ["Al", "4a", 0.0003, 0.253, 0.5006], ["Al", "4a", 0.0006, 0.4171, 1.0001], ["Sb", "4a", 0.1111, 0.4177, 0.3686], ["Sb", "4a", 0.1311, 0.2583, 0.8701], ["Sb", "4a", 0.1344, 0.0909, 0.3869]], "relaxed_in": "r²SCAN+rVV10", "starting_structure": "a calculated one from the Alexandria database"}, "ground_state": {"method": "r²SCAN+rVV10", "program": "our DFT code", "energy_above_hull_meV_per_atom": 1, "magnetic_order": "none"}, "notes_on_the_results": {"notes": ["Charges from +1 to −1 were calculated, in a supercell of 48 atoms whose images lie 11.7 Å apart. There, at one mean-value k-point, away from Γ, VASP relaxed eleven defect structures with PBEsol, and then, with r²SCAN+rVV10, the best at each charge that the defect held. A relaxation stops, often at its first step in the second functional, once it is predicted to gain under 4 meV more in the first or 8 meV in the second, and that gain is counted. One that runs out of steps may have up to 50 meV left. The size correction (after Kumagai and Oba) uses a static permittivity of 12.8 to 12.9 by axis. Of three sites it is on the one that is lowest at a charge of −1, by 0.02 and 0.19 eV in PBEsol. Its other charges were started only there, and on another site its levels may differ.", "Aligned by the mean electrostatic potential, HSE06's valence-band top lies 0.18 eV below r²SCAN+rVV10's, and its conduction-band bottom 0.12 eV above r²SCAN+rVV10's, whose gap is 1.32 eV with the supercell's settings. These values leave out spin–orbit coupling, which narrows the ground state's gap by 0.21 eV. Unless it is said below, a deep level stays put while those edges move, so its depth changes by that edge's shift.", "The level (0/−1) is shallow: no deeper state of its hole was found by a search that began in PBEsol, and a hydrogen-like model with a calculated band mass of 0.35 free-electron masses binds it by roughly 0.029 eV.", "At a charge of −1, it has 3 Al at 2.02 Å and 1 In at 2.34 Å, where Sb had 3 Al at 2.68 Å and 1 In at 2.82 Å.", "These energies put the crystal 1 meV per atom above its competing phases of other formulas, which is within the functional's error, so it is taken as level with them, which narrows the chemical potentials' range or fixes them.", "With the Fermi level at the valence-band top, the formation energy is 4.91 eV at a charge of +1. By these runs that charge is never stable, and in a larger cell the defect may not keep it."]}, "run_times": {"this_property": ["Our DFT code, r²SCAN single point, 2 runs (12 atoms): 11 s (3×3×3 k-mesh) and 29 s (5×5×5 k-mesh) on 4 vCPUs (AMD EPYC).", "Our DFT code, r²SCAN single point with band energies (12 atoms, 3×3×3 k-mesh, bands at 72 k-points): 20 s on 16 vCPUs (AMD EPYC).", "Our DFT code, r²SCAN single point with band energies, 3 runs (12 atoms): from 13 s (3×3×3 k-mesh, bands at 8 k-points) to 20 s (4×4×4 k-mesh, bands at 4 k-points) on 4 vCPUs (AMD EPYC), summing to 53 s.", "Our DFT code, HSE06 single point with band energies (12 atoms, 36 k-points, bands at 2 k-points): 2.5 min on 16 vCPUs (AMD EPYC).", "Our DFT code, r²SCAN DFPT Γ-point phonons, permittivity and Born charges with their ground state (12 atoms, 4×4×4 k-mesh, 6×6×6 k-mesh for the density and further k-points of its own for the field's response): 7.3 min on 16 vCPUs (AMD EPYC).", "pydefect, finite-size charge corrections, 10 runs: 2 to 4 s each on 4 vCPUs (AMD EPYC), summing to 25 s.", "Its runs, timed or not, include those on the perfect crystal, and any on an element, but not those behind its hull of competing phases."]}}